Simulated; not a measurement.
{"material": "amorphous Zr₇₇Ti₂₃ oxide", "nominal_atomic_percent": {"O": 66.67, "Ti": 7.67, "Zr": 25.67}, "how_its_cells_were_made": "The learned potential PET-MAD-S 1.6 cooled 6 melts of about 102 atoms (starting temperature 3500 to 3900 K) at 79 to 240 K/ps, with its pressure corrected to DFT's, to 45% of their starting temperature, and then to 300 K in a few ps. VASP, in r²SCAN+rVV10 without spin, then relaxed each glass's atoms and volume at 0 K. Springs kept the hot anions from pairing. So fast a quench leaves more disorder than a real glass has, and the composition may really crystallise or unmix.", "cell": "Number 3 of 6. One cell's values scatter about the glass's.", "atoms_in_the_cell": {"O": 66, "Ti": 7, "Zr": 26}, "structure": {"method": "A learned potential's quench, last relaxed in r²SCAN+rVV10 by our DFT code.", "cubic_cell_side_angstrom": 10.488, "positions_angstrom": {"O": [[5.21, 2.26, 1.12], [7.17, 3.99, 6.17], [0.37, 9.09, 6.76], [5.48, 10.08, 1.48], [8.46, 9.41, 5.97], [5.39, 5.09, 0.17], [5.8, 4.61, 2.67], [2.84, 10.36, 0.4], [10.41, 2.38, 3.83], [8.79, 8.92, 3.3], [3.19, 4.89, 1.49], [6.67, 6.04, 8.61], [6.27, 9.45, 4.02], [0.07, 0.55, 9.01], [9.77, 6.73, 6.36], [3.74, 2.05, 9.64], [3.21, 7.86, 2.63], [7.84, 3.64, 3.7], [8.21, 1.03, 4.06], [3.71, 7.17, 0.18], [1.9, 5.18, 4.23], [5.29, 0.01, 9.23], [7.36, 1.51, 6.39], [2.42, 10.38, 8.25], [5.56, 2.17, 4.06], [0.89, 6.72, 1.24], [0.23, 1.27, 1.25], [9.96, 1.98, 6.88], [0.22, 3.27, 9.9], [1.78, 2.42, 8.12], [9.23, 9.46, 0.87], [5.99, 9.95, 6.84], [0.78, 8.32, 9.8], [9.6, 6.4, 3.45], [2.43, 2.75, 3.46], [7.71, 3.69, 1.2], [3.95, 3.58, 5.47], [5.59, 3.39, 8.58], [0.43, 10.15, 4.5], [3.13, 4.59, 9.37], [8.49, 5.94, 0.68], [4.41, 1.46, 6.9], [0.46, 4.43, 2.11], [4.13, 8.06, 5.66], [6.42, 7.21, 2.48], [1.34, 7.56, 4.49], [7.72, 2.3, 9.44], [2.25, 2.87, 0.82], [1.85, 4.53, 6.72], [2.76, 10.19, 5.63], [2.48, 7.28, 7.46], [8.74, 4.55, 8.27], [4.53, 6.04, 4.26], [7.83, 10.38, 8.77], [7.18, 5.97, 4.65], [1.89, 2.03, 5.73], [3.3, 0.18, 3.23], [10.06, 4.19, 5.7], [0.56, 5.67, 9.01], [4.39, 5.4, 7.07], [7.92, 0.8, 1.57], [1.09, 9.32, 2.31], [8.89, 7.66, 8.59], [7.19, 8.26, 0.01], [6.85, 7.5, 6.56], [4.91, 8.11, 8.43]], "Ti": [[1.25, 3.6, 5.01], [0.82, 6.23, 3.08], [1.03, 2.7, 2.33], [7.23, 10.43, 5.33], [4.08, 3.58, 0.32], [2.29, 9.33, 3.81], [4.56, 0.58, 0.29]], "Zr": [[9.89, 8.29, 5.0], [5.89, 7.61, 4.76], [7.8, 5.4, 2.56], [0.56, 7.5, 7.94], [1.36, 4.83, 0.2], [8.72, 2.66, 5.34], [5.73, 4.25, 4.71], [2.22, 8.43, 0.79], [3.63, 3.32, 7.57], [0.98, 0.53, 6.9], [8.95, 0.83, 10.11], [4.51, 6.27, 2.0], [9.33, 7.62, 0.02], [6.32, 1.43, 8.08], [1.7, 1.4, 9.89], [3.0, 6.22, 5.77], [7.29, 4.33, 9.75], [9.86, 0.1, 2.77], [7.15, 9.13, 1.85], [6.94, 8.58, 8.4], [0.17, 3.82, 7.89], [7.95, 5.8, 6.79], [6.86, 2.29, 2.44], [3.96, 9.58, 7.25], [3.66, 1.53, 4.74], [4.62, 6.2, 8.95]]}}, "density": {"method": "The volume that VASP's r²SCAN+rVV10 gave after the learned potential's quench.", "known_error": "It was 4% from the measured density (root mean square) in 45 oxide glasses and dense films.", "g_per_cm3": 5.42}, "thermal_conductivity": {"method": "Calculated by the harmonic theory of Allen and Feldman, in r²SCAN+rVV10 without spin, by our plane-wave PAW DFT code. That relaxed the cell's atoms again at its volume, to 0.003 eV/Å, and found its force constants by perturbation theory, at 500 eV and Γ. They were interpolated to 4×4×4 wavevectors, with the long-ranged forces of the Born charges. A mode's diffusivity sums its couplings to the others by the heat flux, and we gave that sum's delta function a Gaussian's standard deviation of 1.2 meV, which is four spacings of the lower half of the modes. The modes have Bose–Einstein statistics, and the structure is frozen at every temperature. Anharmonicity, the long free paths of sound waves, any electrons' heat and a film's interfaces are left out.", "known_error": "It usually reads low, and it failed its check on films. For about 55 bulk oxide glasses at room temperature, it gave a median 0.8 of the measured value, and 0.65 to 1.1 for eight in ten. About a quarter of those were measured as diffusivities, which we multiplied by our own heat capacities. For 19 oxide and nitride films the median was 0.8 too, but that range was 0.5 to 1.6, and it predicted the changes between one laboratory's films no better than assuming none. In–Zn and In–Ga–Zn oxides read 0.45 to 0.75, and no oxide of Hf or Zr could be checked. Other temperatures are nearly unchecked, and the cold values can be much lower still, as Si₃N₄'s was at 100 K.", "at_300_k_w_per_m_k": 1.11, "along_x_y_and_z_at_300_k_w_per_m_k": [1.04, 1.15, 1.15], "by_temperature_w_per_m_k": {"100 K": 0.519, "150 K": 0.75, "200 K": 0.915, "250 K": 1.03, "300 K": 1.11, "400 K": 1.21, "500 K": 1.27, "600 K": 1.3}}, "dielectric_response": {"method": "Perturbation theory in r²SCAN+rVV10 by our DFT code, on a shifted 2×2×2 mesh, with the ions' part from the harmonic modes at Γ. One soft mode can dominate that part in a cell.", "known_error": "These weren't themselves checked against measurements. In 356 oxide cells both constants were a median 2% above those of a method in VASP, whose static constant erred by about 25% against measured oxides. That one was 1.6 to 1.8 times too high for five of nine films with much La or Zr, and only 0.4 to 0.6 of the four highest measured constants, those of Nb₂O₅, SrTa₂O₆, LaLuO₃ and a bismuth borate.", "electronic_dielectric_constant": 5.07, "static_dielectric_constant": 26.9, "mean_born_charges_e": {"O": -2.58, "Ti": 4.73, "Zr": 5.28}}, "notes_on_the_results": {"remarks": ["2 of the 6 melts showed Bragg peaks at first, and ended amorphous only when cooled again, faster."]}, "run_times": ["r²SCAN+rVV10 relaxation, perturbation theory with a field and Allen–Feldman sums in our DFT code (99 atoms): 496 s on 16 vCPUs (AMD EPYC)."]}